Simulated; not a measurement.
{"formula": "Be2GeSiAs4", "space_group": "I-4", "property": "infrared spectrum", "method": {"name": "r²SCAN, from the harmonic vibrations at Γ and the Born charges", "program": "dft", "known_error": "In our tests of r²SCAN on 200 measured infrared and Raman lines of 41 crystals, half of the frequencies were within 1.6% and nine in ten within 7%, soft ones worst, but no intensity was compared with a measurement."}, "notes": ["By symmetry, the optical modes are 3A, seen in Raman spectra alone; and 6B + 6E, seen in both Raman and infrared spectra.", "The lines are at their harmonic, transverse frequencies. Stability away from Γ wasn't calculated. Intensities are areas, averaged over directions and for a mole of the formula as it's written. A relative one has the largest as 100, and is null where symmetry forbids the line. Brackets give the direction of the field that is absorbed. Only the main shares of the kinetic energy are given. A line with no motion named may still stretch bonds."], "values": {"infrared_active_lines": 12, "strongest_line_cm-1": 517, "its_intensity_km_per_mol": 559, "total_intensity_km_per_mol": 1515, "highest_polar_longitudinal_frequency_cm-1": 552, "lines": [{"frequency_cm-1": 117, "symmetry": "E (⊥ c)", "relative_intensity": 0, "raman_active": true, "kinetic_energy": "As 71%, Ge 19%"}, {"frequency_cm-1": 150, "symmetry": "B (∥ c)", "relative_intensity": 5, "raman_active": true, "kinetic_energy": "As 62%, Ge 32%"}, {"frequency_cm-1": 156, "symmetry": "E (⊥ c)", "relative_intensity": 3, "raman_active": true, "kinetic_energy": "As 88%"}, {"frequency_cm-1": 171, "symmetry": "B (∥ c)", "relative_intensity": 1, "raman_active": true, "kinetic_energy": "As 83%"}, {"frequency_cm-1": 201, "symmetry": "A", "relative_intensity": null, "raman_active": true, "kinetic_energy": "As 100%"}, {"frequency_cm-1": 205, "symmetry": "A", "relative_intensity": null, "raman_active": true, "kinetic_energy": "As 100%"}, {"frequency_cm-1": 232, "symmetry": "A", "relative_intensity": null, "raman_active": true, "kinetic_energy": "As 100%"}, {"frequency_cm-1": 272, "symmetry": "E (⊥ c)", "relative_intensity": 12, "raman_active": true, "kinetic_energy": "Ge 58%, As 41%"}, {"frequency_cm-1": 276, "symmetry": "B (∥ c)", "relative_intensity": 6, "raman_active": true, "kinetic_energy": "As 50%, Ge 50%"}, {"frequency_cm-1": 382, "symmetry": "B (∥ c)", "relative_intensity": 15, "raman_active": true, "kinetic_energy": "Si 75%, As 20%", "motion": "stretches Si–As"}, {"frequency_cm-1": 396, "symmetry": "E (⊥ c)", "relative_intensity": 36, "raman_active": true, "kinetic_energy": "Si 81%, As 16%", "motion": "stretches Si–As"}, {"frequency_cm-1": 485, "symmetry": "E (⊥ c)", "relative_intensity": 26, "raman_active": true, "kinetic_energy": "Be 95%", "motion": "stretches Be–As"}, {"frequency_cm-1": 517, "symmetry": "E (⊥ c)", "relative_intensity": 100, "raman_active": true, "kinetic_energy": "Be 91%", "motion": "stretches Be–As"}, {"frequency_cm-1": 532, "symmetry": "B (∥ c)", "relative_intensity": 62, "raman_active": true, "kinetic_energy": "Be 87%", "motion": "stretches Be–As"}, {"frequency_cm-1": 550, "symmetry": "B (∥ c)", "relative_intensity": 6, "raman_active": true, "kinetic_energy": "Be 94%", "motion": "stretches Be–As"}]}, "structure": {"cell": {"a": 5.367, "c": 10.745}, "sites": [["Be", "2a", 0, 0, 0], ["Be", "2c", 0, 0.5, 0.25], ["Ge", "2b", 0, 0, 0.5], ["Si", "2d", 0, 0.5, 0.75], ["As", "8g", 0.2274, 0.2441, 0.1273]], "relaxed_in": "r²SCAN", "starting_structure": "a calculated one from the Open Quantum Materials Database"}, "ground_state": {"method": "r²SCAN", "program": "dft", "energy_above_hull_meV_per_atom": 0, "magnetic_order": "none"}, "notes_on_the_results": {"notes": ["The Born charges, as means over directions and each element's atoms, are 1.05 for Be, 1.77 for Ge, 1.70 for Si and −1.39 for As.", "The remaining notes are on the crystal's structure and ground state.", "At its size, the gap in r²SCAN is typically 20 to 40% too narrow, by our tests, and can be under half the real one."]}, "run_times": {"this_property": ["r²SCAN DFPT Γ-point phonons, permittivity and Born charges with their ground state (8 atoms, 128 k-points, 128-point k-mesh for the field's response in a reduced basis): 3.7 min on 16 vCPUs (AMD EPYC)."]}}